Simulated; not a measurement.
{"formula": "PrZnPO", "space_group": "R-3m", "property": "relaxed structure and formation energy", "method": {"name": "r²SCAN", "program": "our DFT code", "known_error": "On compounds of trivalent lanthanides with 4f in the core in our tests, it missed measured volumes by 1.5% and five formation enthalpies by 0.1 eV per atom on average. Its competing phases and elements may have used any of our builds. Put on one zero, their energies agreed within 0.13 meV per atom in nine of ten, but about one magnetic run in fifty ended in another state."}, "notes": ["A learned potential took the relaxation's first steps, and DFT finished it. No distortion of lower symmetry was looked for, except any that an order of spins or orbitals brings, so the crystal may be unstable against one.", "The hull is built from a list of measured and predicted phases of these elements, in the same method. Most of those were relaxed by a learned potential and then loosely by DFT, which in a few left the potential's cell as it was.", "Pr is calculated as trivalent, with its 4f electrons held in the core, so their moment and levels are left out. Its PAW file is pslibrary's, regenerated with an added f projector that was set by agreement with VASP.", "Holding 4f in the core leaves false steps in formation energy from one lanthanide to the next. In our tests against measurement, and relative to La₂O₃, the sesquioxides in plain r²SCAN are bound too weakly by 0.4 eV for each Pr, 0.25 for Nd and 0.1 for Sm, and too strongly by up to 0.1 for Tb to Er and 0.2 for Tm. Gd's and Lu's, with 4f in the valence, are 0.15 and 0.2 too weak on that scale. The steps are smaller in alloys. The energy above the hull mostly cancels these steps. A frozen 4f shell overstates the lanthanides' contraction. In our r²SCAN tests against measured cells, insulators' volumes were typically 2% too large with Pr or Nd and 1 to 2% too small with Dy to Tm, against 0.5% too large with Y, La or Lu. Pr's filled 4f level can really lie above the anions' bands, and narrow the gap greatly. Pr₂O₃'s measured optical gap is 3.9 eV (quoted by Boust et al., arXiv:2110.00400), while in our test HSE06 gave 5.3 with Pr's 4f shell frozen.", "The gap in r²SCAN is typically 20 to 30% too narrow, by our tests."], "caution": "Some of these results are doubtful; see the notes after them.", "values": {"formation_energy_eV_per_atom": -1.999, "energy_above_hull_meV_per_atom": 0, "band_gap_eV": 1.49, "gap_is_direct": true, "least_direct_gap_eV": 1.49, "density_g_per_cm3": 5.8, "volume_Å3_per_atom": 18.14, "magnetic_order_without_4f_moments": "none", "dimensions_of_bonding": 3, "is_polar": false, "nearest_neighbours_Å": {"Pr–O": 2.4, "Zn–P": 2.41}, "neighbours": {"Pr": "4 O (3 at 2.40 and 1 at 2.41 Å) and 3 P at 3.12 Å", "Zn": "4 P (3 at 2.41 and 1 at 2.53 Å) and 3 Zn at 2.95 Å [ZnP₄ tetrahedron]", "P": "4 Zn (3 at 2.41 and 1 at 2.53 Å) and 3 Pr at 3.12 Å", "O": "4 Pr (3 at 2.40 and 1 at 2.41 Å)"}, "shortest_distances_of_other_pairs_Å": {"Pr–Zn": 3.62, "Pr–Pr": 3.82}, "lowest_mixture_of_other_formulas": [{"formula": "PrZn3P3", "space_group": "P6_3/mmc", "share_of_atoms": 0.583, "formation_energy_eV_per_atom": -0.721, "structure_is_from": "the Materials Project"}, {"formula": "Pr2O3", "space_group": "Ia-3", "share_of_atoms": 0.417, "formation_energy_eV_per_atom": -3.548, "structure_is_from": "the Materials Project"}], "energy_above_that_mixture_meV_per_atom": -100}, "structure": {"cell": {"a": 4.004, "c": 31.35}, "sites": [["Pr", "6c", 0, 0, 0.1182], ["Zn", "6c", 0, 0, 0.304], ["P", "6c", 0, 0, 0.3847], ["O", "6c", 0, 0, 0.195]], "relaxed_in": "r²SCAN", "before_relaxation": {"source": "a calculated one from the Materials Project", "space_group": "R-3m", "cell": {"a": 4.025, "c": 31.406}, "sites": [["Pr", "6c", 0, 0, 0.1184], ["Zn", "6c", 0, 0, 0.304], ["P", "6c", 0, 0, 0.3853], ["O", "6c", 0, 0, 0.195]]}}, "measured": ["The measured magnetic order is antiferromagnetic, by magnetic susceptibility, at low temperature (Lincke et al., Zeitschrift für Anorganische und Allgemeine Chemie, 2008). The calculation holds the 4f electrons of Pr in the core, and so leaves out their moments.", "The measured Néel temperature is 2.2 K, by magnetic susceptibility (Lincke et al., Zeitschrift für Anorganische und Allgemeine Chemie, 2008). The calculation holds the 4f electrons of Pr in the core, and so leaves out their moments.", "A real order can be non-collinear, or repeat over a longer distance than any of the few arrangements that are calculated."], "notes_on_the_results": {"notes": ["Through its 3 P and 4 O, Pr shares edges with 9 Pr and 3 Zn, and corners with 6 Zn. Through its 4 P, Zn shares edges with 3 Pr and 3 Zn, and corners with 6 Pr and 6 Zn (Zn–P–Zn 112°).", "The formation energy is relative to double hcp Pr, hcp Zn, black P (measured enthalpies usually start from red P or else from white P, which lies higher) and O₂ molecules.", "Learned potentials relaxed some other structures of this formula and put them higher, and DFT didn't calculate them, so one may still be lower. The nearest is in space group P4/nmm, and is estimated to lie about 10 meV per atom higher.", "The relaxed crystal is itself among the listed phases, one from the Materials Project, and the Materials Project or the COD lists a sample in its space group.", "No moments survive from a start with parallel spins.", "The band gap is direct, at the zone-boundary point k = (0, 0, 1.5). Here k is in the reciprocal axes of the conventional cell."]}, "run_times": {"relaxation_and_ground_state": ["Our DFT code, r²SCAN single point, 2 runs (8 atoms): 6 s (338 k-points) and 7 s (100 k-points, spin-polarised) on 4 vCPUs (AMD EPYC).", "Our DFT code, r²SCAN relaxation (8 atoms, 100 k-points, 6 steps): 13 s on 4 vCPUs (AMD EPYC).", "Our DFT code, r²SCAN single point with band energies, 3 runs (8 atoms, 100 k-points): from 6 s (bands at 59 k-points) to 7 s (bands at 15 k-points) on 4 vCPUs (AMD EPYC), summing to 20 s.", "Together these used 3.1 vCPU-minutes."]}}